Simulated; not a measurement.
{"formula": "TlOs(PO4)2", "space_group": "P-3", "property": "magnetic ground state among collinear orders", "method": {"name": "r²SCAN", "program": "dft", "known_error": "On insulators without a U in our tests, it told rightly whether a magnet has a net moment or is an antiferromagnet in 124 of 135, missed measured ordered moments by 0.4 μB on average, and gave an order to 9 of 22 that really have none. Its competing phases and elements may have used any of our builds. Put on one zero, their energies agreed within 0.13 meV per atom in nine of ten, but about one magnetic run in fifty ended in another state."}, "notes": ["The moments are spins alone, and a site's is that within a sphere whose radius is about 0.4 of its atom's shortest bond. That holds only a third to three quarters of a 4d or 5d ion's spin.", "A label such as O2 counts that element's sites, in the structure's order.", "The values with spin–orbit coupling rest on a further run, with no atom moved and the spins started along c. All the others leave it out.", "With spin–orbit coupling a gap in r²SCAN is usually too narrow, so it needn't be nearer the real one than the gap without.", "The magnetic orders were compared without spin–orbit coupling, which is strong on Os, and can change which is lowest."], "caution": "Some of these results are doubtful; see the notes after them.", "values": {"magnetic_order": "antiferromagnetic", "kind_of_order_is_decided_in_this_method": true, "net_moment_μB_per_formula_unit": 0.0, "site_moments_μB": {"Os": [1.34, -1.34], "O2": [0.09, -0.09]}, "with_spin_orbit": {"sizes_of_spin_moments_μB": {"Os": 1.28}}, "without_it_on_the_same_k_points": {"sizes_of_spin_moments_μB": {"Os": 1.34}}, "list_of_orders": [{"order": "the ground state's order (spins opposed in 2/3 of the Os–Os pairs at 4.81 Å and all at 8.68 Å)", "energy_meV_per_magnetic_atom": -23}, {"order": "spins opposed in 2/3 of the Os–Os pairs at 4.81 Å and none at 8.68 Å", "energy_meV_per_magnetic_atom": -23}, {"order": "spins opposed in none of the Os–Os pairs at 4.81 Å and all at 8.68 Å", "energy_meV_per_magnetic_atom": -0.1}, {"order": "parallel spins", "energy_meV_per_magnetic_atom": 0}]}, "structure": {"cell": {"a": 4.823, "c": 8.65}, "sites": [["Tl", "1a", 0, 0, 0], ["Os", "1b", 0, 0, 0.5], ["P", "2d", "1/3", "2/3", 0.3009], ["O", "2d", "1/3", "2/3", 0.1294], ["O", "6g", 0.0544, 0.3487, 0.3678]], "relaxed_in": "r²SCAN", "starting_structure": "a calculated one, made by putting other elements into a structure from the Materials Project or the Crystallography Open Database and relaxing it with the learned potential PET-OMat"}, "ground_state": {"method": "r²SCAN", "program": "dft", "energy_above_hull_meV_per_atom": 6}, "notes_on_the_results": {"notes": ["By their coarse meshes of k-points, the list's energies can be several meV off.", "Spins are opposed in 2/3 of the Os–Os pairs at 4.82 Å. The spins form alternating (011) layers, 3.8 Å apart.", "This is the lowest state found from five collinear starts. The list's distances and energies, per Os, are from rougher runs with fewer k-points, on the structure relaxed from parallel spins. With the two compared states relaxed and with the full k-points, this state lies 25 meV per Os below parallel spins. The list leaves out the state without moments, which lies at +824.", "By our own fit to the orders' energies, the Os–Os pairs at 4.81 Å favour opposed spins, yet this order has 1/3 of them parallel. So a non-collinear order, which this search leaves out, is likely to be lower.", "In its magnetic order, a distortion shifts atoms by up to 0.01 Å, which is averaged out in the structure that is given.", "Without a U, the gap in r²SCAN of a compound with moments on an open d shell can be several times too narrow."]}}